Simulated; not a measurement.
{"formula": "Ca3MgGa3", "space_group": "Cmcm", "property": "relaxed structure and formation energy", "method": {"name": "r²SCAN", "program": "dft", "known_error": "On alloys and other crystals with few anions or none in our tests, it missed measured formation enthalpies by 0.05 eV per atom and volumes by 1.5% on average. Its competing phases and elements may have used any of our builds. Put on one zero, their energies agreed within 0.13 meV per atom in nine of ten, but about one magnetic run in fifty ended in another state."}, "notes": ["A learned potential took the relaxation's first steps, and DFT finished it. No distortion of lower symmetry was looked for, except any that an order of spins or orbitals brings, so the crystal may be unstable against one.", "The hull is built from a list of measured and predicted phases of these elements, in the same method. Most of those were relaxed by a learned potential and then loosely by DFT, which in a few left the potential's cell as it was.", "The states at the Fermi level are averaged over about 0.1 eV.", "A label such as Ca1 counts that element's sites, in the structure's order.", "The formation energy is relative to fcc Ca, hcp Mg and α-Ga.", "Our list of phases has no other structure of this formula, so none was compared."], "values": {"formation_energy_eV_per_atom": -0.434, "energy_above_hull_meV_per_atom": 40, "cohesive_energy_eV_per_atom": 2.79, "band_gap_eV": 0.0, "states_at_fermi_level_per_eV_per_atom": 0.59, "unenhanced_sommerfeld_coefficient_mJ_per_K2_per_mol_of_atoms": 1.39, "density_g_per_cm3": 3.28, "volume_Å3_per_atom": 25.61, "magnetic_order": "none", "dimensions_of_bonding": 3, "is_polar": false, "nearest_neighbours_Å": {"Ga–Ga": 2.62, "Mg–Ga": 2.81, "Ca–Ga": 3.16}, "neighbours": {"Ca1": "7 Ga (2 at 3.22 and 5 at 3.25 Å), 2 Mg at 3.58 Å and 6 Ca (2 at 3.73 and 4 at 3.90 Å)", "Ca2": "6 Ga (2 at 3.16, 2 at 3.21 and 2 at 3.27 Å), 3 Mg (1 at 3.54 and 2 at 3.60 Å) and 5 Ca (1 at 3.73 and 4 at 3.90 Å)", "Mg": "4 Ga at 2.81 Å and 8 Ca (2 at 3.54, 2 at 3.58 and 4 at 3.60 Å) [icosahedron]", "Ga1": "2 Ga at 2.62 Å (113° apart) and 7 Ca (4 at 3.16, 2 at 3.22 and 1 at 3.25 Å)", "Ga2": "1 Ga at 2.62 Å, 2 Mg at 2.81 Å and 6 Ca (2 at 3.21, 2 at 3.25 and 2 at 3.27 Å)"}, "lowest_mixture_of_other_formulas": [{"formula": "CaGa", "space_group": "Cmcm", "share_of_atoms": 0.571, "formation_energy_eV_per_atom": -0.534, "structure_is_from": "the Materials Project"}, {"formula": "CaMgGa", "space_group": "P-62m", "share_of_atoms": 0.429, "formation_energy_eV_per_atom": -0.395, "structure_is_from": "Alexandria"}], "energy_above_that_mixture_meV_per_atom": 40}, "structure": {"cell": {"a": 4.521, "b": 11.071, "c": 14.325}, "sites": [["Ca", "4c", 0, 0.0068, 0.25], ["Ca", "8f", 0, 0.2879, 0.107], ["Mg", "4a", 0, 0, 0], ["Ga", "4c", 0, 0.7135, 0.25], ["Ga", "8f", 0, 0.4172, 0.5979]], "relaxed_in": "r²SCAN", "before_relaxation": {"source": "a calculated one from the Alexandria database", "space_group": "Cmcm", "cell": {"a": 4.555, "b": 11.126, "c": 14.363}, "sites": [["Ca", "4c", 0, 0.0079, 0.25], ["Ca", "8f", 0, 0.2887, 0.107], ["Mg", "4a", 0, 0, 0], ["Ga", "4c", 0, 0.7178, 0.25], ["Ga", "8f", 0, 0.4167, 0.5976]]}}, "notes_on_the_results": {"notes": ["No lower state came from starting with parallel or opposed spins. The first, coarse run had moments, which died in the relaxation."]}, "run_times": {"relaxation_and_ground_state": ["The learned potential PET-MAD, first guess at the structure, which DFT may not use (14 atoms): 9 s on 4 vCPUs (Intel Xeon).", "r²SCAN single point, 2 runs (14 atoms): 16 s (96 k-points, light settings) and 33 s (24 k-points, spin-polarised) on 4 vCPUs (Intel Xeon).", "r²SCAN single point, 8 runs: from 15 s (14 atoms, 96 k-points, spin-polarised, light settings) to 50 s (28 atoms, 48 k-points, spin-polarised, light settings) on 16 vCPUs (Intel Xeon), summing to 3.1 min.", "r²SCAN relaxation, 2 runs (14 atoms, 120 k-points, spin-polarised, 6 steps): 54 to 62 s each on 16 vCPUs (Intel Xeon).", "r²SCAN single point with band energies (14 atoms, 180 k-points, bands at 150 k-points): 31 s on 16 vCPUs (Intel Xeon).", "Together these used 93 vCPU-minutes."]}}